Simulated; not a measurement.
{"formula": "AgAlGeSe4", "space_group": "I-4", "property": "Raman spectrum", "method": {"name": "harmonic modes at Γ, from force constants by displacements in r²SCAN+rVV10, and Born charges and Raman tensors by perturbation theory in r²SCAN, with Placzek's formula for a powder's areas at 532 nm and 300 K, off resonance", "program": "The DFT code, with our own scripts for the modes, their symmetries and their areas", "known_error": "In our tests on 40 insulators, half of 110 measured Raman lines were met within 1.4%, and nine in ten within 7%; the line of largest area was the one that is measured strongest in 8 of 10 crystals (whose spectra we took from memory), and no efficiency was set against a measured one."}, "notes": ["Strongest means of largest area. Widths aren't calculated, and a narrow line may stand taller.", "Only a few kinds of bond are examined in naming a mode's motion, so it may also stretch others.", "Stability away from Γ wasn't calculated.", "The remaining notes are on the crystal's structure and ground state.", "r²SCAN+rVV10 puts Cu's and Ag's filled d levels too high, so such a compound's gap is typically 0.6 to 1.1 eV too narrow, and can close."], "caution": "Some of these results are doubtful; see the notes after them.", "values": {"lines_allowed_by_symmetry": 13, "strongest_line_cm-1": 179, "strongest_line_percent_of_area": 37, "strongest_line_efficiency_1e-9_per_cm_per_sr": 3100, "total_efficiency_1e-9_per_cm_per_sr": 8300, "lines": [{"frequency_cm-1": 47, "symmetry": "E", "area_percent_of_strongest": null, "kinetic_energy_and_motion": "Se 49%, Ag 43%"}, {"frequency_cm-1": 71, "symmetry": "B", "area_percent_of_strongest": 3, "kinetic_energy_and_motion": "Ag 63%, Se 24%"}, {"frequency_cm-1": 113, "symmetry": "E", "area_percent_of_strongest": 15, "kinetic_energy_and_motion": "Se 68%"}, {"frequency_cm-1": 126, "symmetry": "B", "area_percent_of_strongest": 10, "kinetic_energy_and_motion": "Se 72%, Ge 25%"}, {"frequency_cm-1": 128, "symmetry": "A", "area_percent_of_strongest": 39, "kinetic_energy_and_motion": "Se 100%"}, {"frequency_cm-1": 154, "symmetry": "E", "area_percent_of_strongest": 27, "kinetic_energy_and_motion": "Se 64%, Ag 28%"}, {"frequency_cm-1": 175, "symmetry": "B", "area_percent_of_strongest": 12, "kinetic_energy_and_motion": "Se 78%"}, {"frequency_cm-1": 179, "symmetry": "A", "area_percent_of_strongest": 100, "kinetic_energy_and_motion": "Se 100%"}, {"frequency_cm-1": 212, "symmetry": "A", "area_percent_of_strongest": 55, "kinetic_energy_and_motion": "Se 100%"}, {"frequency_cm-1": 244, "symmetry": "B", "area_percent_of_strongest": 3, "kinetic_energy_and_motion": "Ge 52%, Se 48%; stretches Ge–Se"}, {"frequency_cm-1": 276, "symmetry": "E", "area_percent_of_strongest": 1, "kinetic_energy_and_motion": "Ge 58%, Se 41%; stretches Ge–Se"}, {"frequency_cm-1": 352, "symmetry": "E", "area_percent_of_strongest": 2, "kinetic_energy_and_motion": "Al 80%, Se 18%; stretches Al–Se"}, {"frequency_cm-1": 355, "symmetry": "B", "area_percent_of_strongest": 2, "kinetic_energy_and_motion": "Al 80%, Se 18%; stretches Al–Se"}], "optical_modes_by_where_symmetry_allows_them": {"Raman": "3A", "Raman and infrared": "5B + 5E"}, "mean_electronic_permittivity": 6.6}, "structure": {"cell": {"a": 5.898, "c": 10.236}, "sites": [["Ag", "2a", 0, 0, 0], ["Al", "2b", 0, 0, 0.5], ["Ge", "2c", 0, 0.5, 0.25], ["Se", "8g", 0.2313, 0.2355, 0.3632]], "relaxed_in": "r²SCAN+rVV10", "starting_structure": "a calculated one from the Alexandria database"}, "ground_state": {"method": "r²SCAN+rVV10", "program": "dft", "energy_above_hull_meV_per_atom": 3, "magnetic_order": "none"}, "notes_on_the_results": {"notes": ["Its lines under 50 cm⁻¹ aren't counted among the strongest, in the shares or in the efficiencies. They lie close to the laser's own line, and their areas go nearly as the inverse square of an unsure frequency. As calculated, and in percent of the strongest line above 50 cm⁻¹, the area is 53 at 47 cm⁻¹.", "In the vibration at 179 cm⁻¹, with the largest move of an atom taken as 0.1 Å, the first-order changes of length include +0.05 Å for Ge–Se (2.37 Å long), +0.06 Å for Al–Se (2.40 Å long) and −0.08 Å for Ag–Se (2.63 Å long).", "With a least direct gap of only 1.99 eV in r²SCAN+rVV10, the Raman strengths are rough, and in our test a gap of 1.2 eV gave ZnO the wrong strongest line. They grow fast as a gap narrows, so any error in the gap shows in them, and a laser of 2.33 eV that is near the real gap, or above it, gives other strengths, by resonance.", "Polar modes are given at their transverse frequencies, with only the Raman area that is scattered within about 15 cm⁻¹ of those. Their longitudinal and oblique waves scatter at other frequencies, up to 374 cm⁻¹, and are left out of the lines, the total and the shares."]}, "run_times": {"this_property": ["r²SCAN+rVV10 finite-difference Γ-point phonons with their ground state (7 atoms, 5×5×5 k-mesh): 1.7 min on 16 vCPUs (Intel Xeon).", "r²SCAN DFPT permittivity and Born charges with their ground state (7 atoms, 5×5×5 k-mesh, further k-points of its own for the field's response): 27 s on 16 vCPUs (Intel Xeon).", "r²SCAN DFPT Raman tensors and χ⁽²⁾ with their ground state (7 atoms, 4×4×4 k-mesh, 6×6×6 k-mesh for the density and further k-points of its own for the field's response): 2.2 min on 16 vCPUs (AMD EPYC).", "Together these used 70 vCPU-minutes."]}}